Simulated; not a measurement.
{"formula": "InGaO3", "space_group": "P6_3/mmc", "property": "the band gap in LAK, TASK, mTASK or HLE17, semilocal stand-ins for a hybrid", "method": {"name": "a meta-GGA made for gaps, starting from the crystal as relaxed in r²SCAN", "program": "VASP 6.6.1", "settings": {"functional": "HLE17"}, "run_in": "HLE17", "in_general": "Each meta-GGA is self-consistent on the ground state's structure and magnetic order, without spin–orbit coupling. In our tests against measured gaps, mean errors for s–p semiconductors and wide-gap insulators were: TASK +0.1 and −0.5 eV, mTASK +0.4 and +0.5, LAK −0.2 and −2.4, HLE17 −0.3 and −1.7, and r²SCAN −0.6 and −2.5. All were low for oxides with empty d shells, and TASK averaged −0.7 in oxides and fluorides. VASP gives the levels, and our own scripts find the band edges. Any check in GPAW calls Libxc through a wrapper of our own for LAK and HLE17, and makes some of its PAW files afresh.", "caveats": ["HLE17's authors scaled its exchange and correlation empirically, partly to match semiconductors' measured band gaps, and this crystal may have been among those used."]}, "structure": {"cell": {"a": 3.321, "c": 12.045}, "sites": [["In", "2a", 0, 0, 0], ["Ga", "2c", "1/3", "2/3", 0.25], ["O", "2b", 0, 0, 0.25], ["O", "4f", "1/3", "2/3", 0.0875]], "relaxed_in": "r²SCAN", "starting_structure": "a measured one from the Crystallography Open Database"}, "values": {"band_gap_in_HLE17_in_eV": 2.44, "excess_of_the_least_direct_gap_over_the_band_gap_in_HLE17_in_eV": 0.19}, "notes_on_the_results": {"notes": ["Band gap in HLE17, by VASP, on the structure that r²SCAN gave: 2.44 eV, indirect, from a point near k = (0.26, 0, 0) to Γ. The least direct gap is 2.63 eV, at Γ. Here k is in the reciprocal axes of the conventional cell.", "Band gap in r²SCAN itself, by our DFT code in the ground state: 2.22 eV, indirect, from a point near k = (0.25, 0, 0) to Γ."]}, "run_times": {"this_calculation": ["VASP, HLE17 ground state and band-edge search (10 atoms, 98 k-points): 1.8 min on 16 vCPUs (Intel Xeon)."]}}